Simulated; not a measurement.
{"formula": "C2H8NO6P", "space_group": "P2_1/c", "property": "orbital make-up of the electronic states", "method": {"name": "r²SCAN+rVV10, with Löwdin's projections of the states", "program": "our DFT code", "known_error": "In our tests on 61 crystals, our DFT code and VASP agreed within 0.05 eV on a centre and 1 point on a share nine times in ten, but another choice of orbitals often changes a share by 10 to 60% of itself, and typically moves a centre by 0.1 eV, or by 0.3 for an early metal's d and 0.7 for a metal's p."}, "notes": ["Our DFT code projects the states on free atoms' orbitals, made orthogonal by Löwdin's method, and our own script averages over energy, so counts and shares are approximate.", "A shell's centre is the mean energy of the middle 80% of its filled states, over all its element's atoms, and its marks are the means around their 10% and 90% points. Its count includes its share of the bonds, so a formally empty shell has one too.", "What a shell has below the lowest energy that is counted, as in the 2s bands of N, O and F, is left out, so its count can be short.", "Energies are from the valence-band top, and states are counted down to −12 eV. A shell may have gaps between its marks, so its centre is a mean and needn't be a level. Weight in a distant band can pull a mark far out, and the centre too.", "The shares of the highest filled and the lowest empty state are means over any states that are degenerate with them. Those within 0.3 eV can differ, since a flatter band nearby can outweigh that state.", "The rest of the states lies in shells that aren't named, such as most elements' outer s, or in no orbital, as between the atoms.", "The remaining notes are on the crystal's structure and ground state.", "In a crystal of molecules, the gap in r²SCAN+rVV10 was typically 35 to 45% narrower than by G₀W₀ in our tests."], "values": {"filled_shells": {"C 2p": {"electrons_per_atom": 2.3, "centre_eV": -4.96, "lower_mark_eV": -7.9, "upper_mark_eV": -2.3}, "H 1s": {"electrons_per_atom": 0.5, "centre_eV": -6.15, "lower_mark_eV": -9.1, "upper_mark_eV": -2.9}, "P 3p": {"electrons_per_atom": 1.1, "centre_eV": -5.07, "lower_mark_eV": -7.8, "upper_mark_eV": -2.4}, "O 2p": {"electrons_per_atom": 4.9, "centre_eV": -2.89, "lower_mark_eV": -7.4, "upper_mark_eV": -0.4}, "N 2p": {"electrons_per_atom": 3.9, "centre_eV": -6.52, "lower_mark_eV": -8.0, "upper_mark_eV": -3.4}}, "shares_within_0.3_eV_of_the_valence_band_top_percent": {"O 2p": 90, "C 2p": 5, "N 2p": 2, "H 1s": 1, "the rest": 2}, "shares_within_0.3_eV_of_the_conduction_band_bottom_percent": {"C 2p": 51, "O 2p": 33, "H 1s": 10, "the rest": 6}, "shares_of_the_highest_filled_state_percent": {"O 2p": 87, "C 2p": 8, "N 2p": 3, "H 1s": 1, "the rest": 2}, "shares_of_the_lowest_empty_state_percent": {"C 2p": 48, "O 2p": 33, "H 1s": 13, "the rest": 6}}, "structure": {"cell": {"a": 9.493, "b": 7.65, "c": 9.174, "beta": 114.36}, "sites": [["C", "4e", 0.0141, 0.0882, 0.2772], ["C", "4e", 0.1365, 0.6443, 0.2198], ["H", "4e", 0.1144, 0.7479, 0.1315], ["H", "4e", 0.1246, 0.0633, 0.1418], ["H", "4e", 0.1838, 0.5333, 0.1806], ["H", "4e", 0.221, 0.6723, 0.9032], ["H", "4e", 0.2616, 0.6215, 0.4691], ["H", "4e", 0.3594, 0.7196, 0.3749], ["H", "4e", 0.3691, 0.2223, 0.9227], ["H", "4e", 0.4481, 0.0501, 0.6237], ["P", "4e", 0.3989, 0.1536, 0.2236], ["O", "4e", 0.0186, 0.1019, 0.1368], ["O", "4e", 0.119, 0.0322, 0.398], ["O", "4e", 0.2809, 0.011, 0.1469], ["O", "4e", 0.3355, 0.2033, 0.8039], ["O", "4e", 0.4462, 0.2497, 0.105], ["O", "4e", 0.4512, 0.5813, 0.1376], ["N", "4e", 0.2513, 0.706, 0.3767]], "relaxed_in": "r²SCAN+rVV10", "starting_structure": "a measured one from the Crystallography Open Database"}, "ground_state": {"method": "r²SCAN+rVV10", "program": "our DFT code", "energy_above_hull_meV_per_atom": 58, "magnetic_order": "none"}, "run_times": {"this_property": ["Our DFT code, r²SCAN+rVV10 single point with density of states (72 atoms, 36 k-points, 392-point k-mesh for the density of states): 86 s on 16 vCPUs (AMD EPYC)."]}}